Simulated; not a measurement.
{"material": "amorphous Hf₅₅Al₄₀Zr₅ oxide", "family": "amorphous high-κ oxides", "design": {"base": "Hf", "second": "Zr", "second_percent": 5, "third": "Al", "third_percent": 40, "fourth": null, "fourth_percent": 0, "nitrogen": 0}, "nominal_atomic_percent": {"Al": 14.29, "Hf": 19.64, "O": 64.29, "Zr": 1.79}, "method": "One cell of this glass, which learned potentials quenched from the melt and DFT then relaxed. One cell's values scatter about the glass's. Springs kept the hot anions from pairing. So fast a quench leaves more disorder than a real glass has, and the composition may really crystallise or unmix. VASP then calculated the cells in r²SCAN+rVV10 at one k-point, without spin. A cell counts as relaxed if no force is over 0.15 eV/Å. A learned potential proposes how the ions follow a strain or a field, and directions in which it slides are pinned. That can leave one cell's modulus a fifth too high. The moduli are Voigt's averages, an upper bound. Neighbours are counted within 1.32 times the cation's usual distance to its three nearest anions, and their means are over the cations. The mean bond length averages each kind of bond's median. The formation energy is from the elements' crystals and molecules, whose runs had their own cutoff and k-meshes, with no correction. The electrons' responses are plain r²SCAN's. The spectrum is of independent electrons on a finer mesh, with the empty bands raised by HSE06's shift. Tauc's line is fitted where α is 30,000 to 200,000 per cm, and no gap is given where it ends well below the cells' lowest transitions. The index is at 633 nm, from ε∞ in a finite field, with that spectrum's dispersion.", "check_against_measurements": {"summary": "Against measurements on dense films and bulk glasses of oxides and oxynitrides, this method's mean error, and its root-mean-square error in a change, were: density 1% low and 5% (45 cases); Young's modulus 18% low and 21% (29 cases); index 1% high and 3% (34 cases); dielectric constant κ 3% low and 37% (76 cases); Tauc gap 13% low and 23% (31 cases, and 1 with no value). Over amorphous materials of all sorts, they were 1% high and 2% for 50 bond lengths, and 1% high and 13% for 53 coordination numbers. No formation energy or thermal conductivity was compared.", "properties": {"density": {"bar": "met", "least_change_taken_as_resolved": "12%"}, "Young's modulus": {"bar": "missed, with an error in a change of 21% (23% among films), against a bar of 11% and 64% for predicting no change", "least_change_taken_as_resolved": "26%"}, "refractive index": {"bar": "missed, with an error in a change of 4.1% among films, against a bar of 3.5% and 19% for predicting no change", "least_change_taken_as_resolved": "7%"}, "dielectric constant κ": {"bar": "missed, with an error in a change of 37% (45% among films), against a bar of 15% and 90% for predicting no change", "least_change_taken_as_resolved": "57%"}, "Tauc gap": {"bar": "missed, with an error in a change of 23%, against a bar of 9% and 39% for predicting no change", "least_change_taken_as_resolved": "26%"}, "mean bond length": {"bar": "missed, with an error in a change of 2.7% among films, against a bar of 2% and 22% for predicting no change", "least_change_taken_as_resolved": "4%"}, "mean coordination number": {"bar": "missed, with an error in a change of 13% (15% among films), against a bar of 10% and 69% for predicting no change", "least_change_taken_as_resolved": "17%"}}}, "atoms_in_the_cell": {"Al": 14, "Hf": 19, "O": 63, "Zr": 2}, "density_g_per_cm3": 7.254, "youngs_modulus_gpa": 162.8, "mean_coordination": 5.829, "mean_bond_length_angstrom": 2.016, "formation_energy_ev_per_atom": -3.534, "bulk_modulus_gpa": 151.473, "shear_modulus_gpa": 61.626, "failures": [], "structure_from_the_learned_potential": {"cubic_cell_side_angstrom": 10.446, "positions_angstrom": {"Al": [[0.629, 9.479, 0.203], [1.64, 9.862, 6.826], [3.173, 4.425, 8.034], [6.828, 2.322, 4.204], [8.446, 9.904, 1.206], [1.912, 1.758, 2.391], [4.098, 2.814, 0.179], [8.809, 6.841, 10.167], [5.949, 0.218, 9.129], [1.872, 4.424, 3.252], [5.352, 4.7, 2.532], [6.851, 7.547, 8.209], [9.424, 2.393, 2.657], [9.301, 0.965, 6.001]], "Hf": [[8.76, 7.687, 5.808], [6.089, 7.756, 3.014], [3.968, 9.695, 4.362], [0.801, 9.748, 3.69], [3.425, 8.058, 9.356], [9.628, 4.491, 4.85], [6.615, 10.022, 5.985], [2.293, 6.796, 5.771], [5.385, 5.644, 9.902], [8.808, 3.334, 8.041], [4.641, 2.0, 6.272], [9.674, 7.438, 2.662], [8.912, 9.844, 8.563], [1.244, 1.738, 9.551], [3.007, 6.767, 1.944], [1.644, 2.197, 5.723], [5.858, 5.35, 5.873], [0.531, 7.199, 8.253], [0.019, 4.433, 0.658]], "O": [[4.525, 9.736, 9.597], [4.84, 9.159, 6.015], [7.809, 8.404, 2.056], [5.122, 7.293, 8.627], [3.492, 1.959, 1.56], [8.405, 3.193, 3.948], [6.835, 9.347, 8.138], [7.032, 8.508, 4.671], [1.716, 1.082, 7.694], [7.436, 3.287, 9.397], [8.958, 6.298, 4.206], [8.857, 3.313, 1.182], [4.943, 4.624, 8.17], [10.064, 5.8, 9.439], [4.002, 7.711, 3.606], [2.279, 2.763, 3.864], [7.803, 1.108, 5.114], [0.287, 1.233, 3.107], [2.096, 8.881, 5.161], [1.272, 7.668, 2.855], [2.464, 8.287, 7.527], [8.808, 7.654, 8.017], [1.093, 2.643, 1.007], [10.14, 0.429, 9.935], [0.207, 7.013, 6.247], [1.523, 5.354, 1.651], [3.067, 3.285, 6.647], [7.213, 6.472, 9.632], [9.109, 8.613, 10.282], [8.824, 1.354, 7.702], [10.185, 2.771, 6.027], [3.608, 4.953, 2.898], [5.91, 3.334, 5.468], [10.237, 9.433, 1.804], [4.034, 5.934, 5.903], [9.205, 6.078, 1.279], [3.478, 6.184, 10.295], [0.29, 9.294, 7.896], [1.353, 5.209, 4.797], [9.65, 8.745, 4.267], [5.439, 0.934, 4.698], [0.009, 3.328, 9.181], [5.75, 1.07, 7.547], [2.597, 0.046, 2.884], [1.336, 7.988, 9.987], [0.078, 3.908, 3.025], [8.201, 1.057, 2.074], [3.094, 0.758, 5.646], [8.369, 4.59, 6.52], [3.439, 8.463, 0.98], [5.258, 9.676, 2.59], [5.288, 3.996, 0.671], [2.026, 5.758, 7.714], [5.485, 6.361, 1.576], [5.271, 1.495, 10.327], [2.92, 3.2, 9.381], [8.655, 9.672, 6.436], [6.181, 3.022, 2.668], [6.126, 5.719, 3.929], [7.446, 0.267, 10.229], [6.931, 6.864, 6.59], [0.502, 0.351, 5.565], [2.073, 0.142, 0.181]], "Zr": [[7.104, 2.357, 0.759], [4.017, 10.402, 1.101]]}}, "structure_relaxed_by_dft": {"cubic_cell_side_angstrom": 10.432, "positions_angstrom": {"Al": [[0.627, 9.461, 0.2], [1.636, 9.848, 6.816], [3.182, 4.427, 8.009], [6.817, 2.315, 4.205], [8.433, 9.894, 1.21], [1.914, 1.747, 2.387], [4.1, 2.81, 0.179], [8.804, 6.837, 10.148], [5.942, 0.219, 9.114], [1.869, 4.419, 3.239], [5.355, 4.695, 2.549], [6.837, 7.542, 8.204], [9.403, 2.393, 2.659], [9.284, 0.96, 6.004]], "Hf": [[8.741, 7.668, 5.801], [6.082, 7.726, 3.03], [3.958, 9.692, 4.348], [0.781, 9.744, 3.687], [3.416, 8.047, 9.345], [9.618, 4.496, 4.838], [6.603, 10.008, 5.979], [2.297, 6.8, 5.746], [5.391, 5.641, 9.9], [8.811, 3.335, 8.011], [4.63, 2.002, 6.268], [9.653, 7.427, 2.656], [8.899, 9.834, 8.554], [1.254, 1.734, 9.542], [2.989, 6.766, 1.941], [1.634, 2.199, 5.703], [5.854, 5.328, 5.921], [0.529, 7.179, 8.233], [0.012, 4.424, 0.655]], "O": [[4.528, 9.715, 9.58], [4.827, 9.136, 5.996], [7.798, 8.389, 2.05], [5.115, 7.28, 8.625], [3.489, 1.949, 1.55], [8.394, 3.189, 3.954], [6.825, 9.339, 8.132], [7.029, 8.495, 4.662], [1.716, 1.077, 7.684], [7.434, 3.285, 9.37], [8.93, 6.289, 4.191], [8.841, 3.305, 1.178], [4.961, 4.624, 8.123], [10.045, 5.779, 9.417], [3.991, 7.692, 3.605], [2.275, 2.762, 3.85], [7.793, 1.107, 5.115], [0.283, 1.245, 3.112], [2.088, 8.883, 5.155], [1.268, 7.667, 2.859], [2.456, 8.264, 7.508], [8.796, 7.639, 8.015], [1.098, 2.64, 1.011], [10.133, 0.432, 9.923], [0.21, 7.001, 6.225], [1.511, 5.357, 1.642], [3.053, 3.279, 6.638], [7.202, 6.486, 9.634], [9.109, 8.605, 10.271], [8.808, 1.345, 7.702], [10.162, 2.781, 6.049], [3.603, 4.941, 2.874], [5.909, 3.322, 5.47], [10.222, 9.427, 1.807], [4.021, 5.909, 5.89], [9.193, 6.065, 1.27], [3.481, 6.17, 10.283], [0.292, 9.273, 7.88], [1.345, 5.193, 4.789], [9.628, 8.729, 4.26], [5.432, 0.93, 4.695], [0.01, 3.312, 9.171], [5.74, 1.068, 7.54], [2.585, 0.043, 2.874], [1.334, 7.967, 9.977], [0.069, 3.916, 3.014], [8.186, 1.058, 2.075], [3.087, 0.767, 5.626], [8.34, 4.616, 6.508], [3.45, 8.445, 0.977], [5.25, 9.656, 2.594], [5.3, 3.977, 0.66], [2.029, 5.754, 7.704], [5.509, 6.334, 1.574], [5.265, 1.487, 10.305], [2.932, 3.204, 9.363], [8.643, 9.652, 6.428], [6.172, 3.024, 2.675], [6.106, 5.71, 3.953], [7.437, 0.265, 10.214], [6.907, 6.88, 6.582], [0.492, 0.358, 5.562], [2.077, 0.13, 0.173]], "Zr": [[7.092, 2.355, 0.755], [4.026, 10.387, 1.099]]}}, "run_times": ["melt and quench on the learned potential PET-MAD-S 1.6 (with VASP's single points, to correct its pressure), 6 runs (98 to 101 atoms): 6,598 to 7,350 s each on 4 vCPUs (AMD EPYC).", "r²SCAN+rVV10 relaxation in VASP, 6 runs (98 to 101 atoms): 212 to 1,112 s each on 16 vCPUs (AMD EPYC, Intel Xeon).", "r²SCAN response to a field in VASP, 4 runs (98 to 101 atoms): 732 to 1,184 s each on 16 vCPUs (AMD EPYC, Intel Xeon).", "r²SCAN+rVV10 force constants in VASP, 4 runs (98 to 101 atoms): 589 to 832 s each on 16 vCPUs (AMD EPYC, Intel Xeon).", "r²SCAN+rVV10 elastic constants in VASP, 6 runs (98 to 101 atoms): 759 to 1,332 s each on 16 vCPUs (AMD EPYC, Intel Xeon).", "HSE06 levels in VASP, 4 runs (98 to 101 atoms): 172 to 254 s each on 16 vCPUs (AMD EPYC, Intel Xeon).", "r²SCAN optical spectrum in VASP, 4 runs (98 to 101 atoms): 576 to 1,096 s each on 16 vCPUs (AMD EPYC, Intel Xeon)."]}